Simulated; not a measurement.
{"formula": "Cu2CdSiS4", "space_group": "I-42m", "property": "electronic permittivity and Born charges", "method": {"name": "HSE06 perturbation theory, with the ions held, on the structure from r²SCAN", "program": "dft", "known_error": "In our tests of HSE06 on 19 crystals without moments, the electronic permittivity was typically 2% from the measured one, and at worst 35% too low."}, "notes": ["Those differ slightly, which adds to the error of any difference between the runs, and can by itself fail a check.", "The indices and the reflectance, at normal incidence, hold well below the gap and above the vibrations, and the polarisability is by Clausius and Mossotti's relation. A single permittivity is a mean over directions, and the single index and the reflectance follow from the mean electronic permittivity. The principal indices are listed lowest first, and the birefringence is their spread.", "Tensors have x along a and y in the plane of a and b, and a Born tensor is that of the atom at its site's listed position, with a row for each direction of the field.", "The structure's stability wasn't tested in HSE06.", "The remaining notes are on the crystal's structure and ground state.", "r²SCAN puts Cu's and Ag's filled d levels too high, so such a compound's gap is typically 0.6 to 1.1 eV too narrow, and can close."], "caution": "Some of these results are doubtful; see the notes after them.", "values": {"electronic_permittivity": 6.06, "refractive_index": 2.46, "principal_refractive_indices": [2.452, 2.467, 2.467], "birefringence": 0.015, "reflectance_below_the_gap": 0.178, "electronic_polarisability_Å3_per_formula_unit": 22.9, "electronic_permittivity_tensor": [[6.09, 0, 0], [0, 6.09, 0], [0, 0, 6.01]], "born_charges_e": [{"site": "Cu", "mean": 0.76, "tensor": [[0.76, -0.09, 0], [0.09, 0.76, 0], [0, 0, 0.77]]}, {"site": "Cd", "mean": 2.34, "tensor": [[2.58, 0, 0], [0, 2.58, 0], [0, 0, 1.86]]}, {"site": "Si", "mean": 2.94, "tensor": [[2.87, 0, 0], [0, 2.87, 0], [0, 0, 3.07]]}, {"site": "S", "mean": -1.7, "tensor": [[-1.74, -0.64, 0.25], [-0.64, -1.74, 0.25], [0.23, 0.23, -1.62]]}]}, "structure": {"cell": {"a": 5.457, "c": 10.252}, "sites": [["Cu", "4d", 0, 0.5, 0.25], ["Cd", "2a", 0, 0, 0], ["Si", "2b", 0, 0, 0.5], ["S", "8i", 0.2186, 0.2186, 0.3705]], "relaxed_in": "r²SCAN", "starting_structure": "a calculated one from the Alexandria database"}, "ground_state": {"method": "r²SCAN", "program": "dft", "energy_above_hull_meV_per_atom": 0, "magnetic_order": "none"}, "notes_on_the_results": {"notes": ["The field's k-mesh was a little too coarse. So HSE06's response is corrected by two thirds of the change that r²SCAN shows from that mesh to a converged one, since HSE06's electronic permittivity changed by about that share in our tests. Uncorrected, the mean electronic permittivity is 5.94.", "Where the gap without exact exchange is narrow or closed, as it is here, HSE06's electronic permittivity can be far off."]}, "run_times": {"this_property": ["HSE06 single point (8 atoms, 75 k-points): 20 s on 16 vCPUs (AMD EPYC).", "HSE06 DFPT permittivity and Born charges with their ground state (8 atoms, 75 k-points): 11 min on 16 vCPUs (AMD EPYC).", "r²SCAN DFPT permittivity and Born charges with their ground state (8 atoms, 75 k-points): 89 s on 4 vCPUs (AMD EPYC).", "r²SCAN DFPT permittivity and Born charges with their ground state (8 atoms, 147 k-points, further k-points of its own for the field's response): 22 s on 16 vCPUs (AMD EPYC).", "Together these used 3.1 vCPU-hours."]}}